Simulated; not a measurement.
{"formula": "LiEuAsS3", "space_group": "P2_1/c", "property": "magnetic ordering temperature, exchange couplings and magnons", "method": {"name": "r²SCAN+U (U = 5.4 eV on Eu) linear response, with a classical Monte Carlo", "program": "The DFT code and UppASD 6.0.2"}, "notes": ["The spins are turned slightly, with all the electrons free to relax, and the energy is mapped on E = −Σ J e·e over pairs of unit vectors, so a positive J favours parallel spins.", "The model leaves out anisotropy, which can hold a collinear order against a small gain.", "The Curie–Weiss temperature is much rougher than an ordering temperature, and can have the wrong sign where couplings compete.", "A coupling's neighbours are the number of such pairs that an atom of its first site has, on average.", "The remaining notes are on the crystal's structure and ground state.", "r²SCAN can make the volume of a compound of divalent Eu 5% too small.", "r²SCAN can choose the wrong magnetic order in a metal."], "caution": "Some of these results are doubtful; see the notes after them.", "values": {"curie_temperature_K": null, "mean_field_temperature_K": null, "curie_weiss_temperature_K": -2.2, "model_keeps_the_order": false, "magnon_bandwidth_meV": null, "mean_spins_with_what_they_induce_μB": {"Eu": 7.0}, "chief_couplings": [{"pair": "Eu–Eu", "distance_Å": 4.36, "neighbours": 1, "J_meV": 0.18}, {"pair": "Eu–Eu", "distance_Å": 4.79, "neighbours": 1, "J_meV": 0.04}, {"pair": "Eu–Eu", "distance_Å": 4.83, "neighbours": 1, "J_meV": 0.11}, {"pair": "Eu–Eu", "distance_Å": 5.7, "neighbours": 2, "J_meV": -0.34}, {"pair": "Eu–Eu", "distance_Å": 5.72, "neighbours": 2, "J_meV": -0.24}, {"pair": "Eu–Eu", "distance_Å": 7.17, "neighbours": 2, "J_meV": 0.06}]}, "structure": {"cell": {"a": 5.705, "b": 13.14, "c": 7.166, "beta": 104.78}, "sites": [["Li", "4e", 0.2113, 0.2069, 0.4304], ["Eu", "4e", 0.1718, 0.5803, 0.7657], ["As", "4e", 0.3766, 0.5966, 0.3346], ["S", "4e", 0.2149, 0.1275, 0.116], ["S", "4e", 0.2428, 0.7148, 0.106], ["S", "4e", 0.3019, 0.045, 0.6433]], "relaxed_in": "r²SCAN", "starting_structure": "a measured one from the Crystallography Open Database"}, "ground_state": {"method": "r²SCAN", "program": "dft", "energy_above_hull_meV_per_atom": 25, "magnetic_order": "ferromagnetic", "kind_of_order_is_decided_in_this_method": false}, "notes_on_the_results": {"notes": ["Europium's couplings are weak, so they can be sensitive to the PAW data, to the U, and to the orbitals on which that acts, which here are orthogonalised pseudo-atomic ones.", "In this calculation it is an insulator.", "All of one atom's couplings add up to: Eu −0.57 meV. The model fades them out between 7 and 14 Å, and each sum is of the faded ones, though the chief couplings are given whole.", "Cooled in UppASD, the model ends in a spiral with a period of about 8.8 Å, 0.97 meV per spin below this order. In that state the Eu–Eu pairs at 5.70 Å that are parallel in this order have a mean cosine of −0.98, and the Eu–Eu pairs at 5.72 Å that are parallel in this order have a mean cosine of −0.98.", "In a classical Monte Carlo (UppASD) the cooled state orders at 3.1 K, against 5.3 K in mean field. Since that state isn't the collinear order that was calculated, neither of its temperatures is given as a value. Couplings from small turns may not hold so far from the calculated order, so they suggest only that turning some spins would lower it.", "The response is on a k-mesh of 40 points, with a smearing of 0.05 eV.", "The remaining notes are on the crystal's structure and ground state.", "The magnetic order is undecided, since the lowest states are too close to rank with confidence.", "r²SCAN puts europium's filled 4f states too high, which often closes a gap, and then makes its magnetic order unreliable. In that functional the crystal's electrons nearly fill whole bands, so the real one may well be a semiconductor."]}, "run_times": {"this_property": ["r²SCAN+U single point (24 atoms, 30 k-points, spin-polarised, light settings): 18 s on 16 vCPUs (AMD EPYC).", "r²SCAN+U single point with exchange couplings (24 atoms, 40 k-points, spin-polarised): 7.9 min on 16 vCPUs (Intel Xeon).", "UppASD, classical Heisenberg Monte Carlo temperature scan with the model's ground state (4 spins and 160 couplings per cell, supercells of some thousands of spins): 2.7 min on 2 vCPUs (AMD EPYC).", "Together these used 2.3 vCPU-hours."]}}